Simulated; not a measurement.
{"series": "Pairs of a vacancy of Te with a defect on a site of Te in zinc-blende ZnTe, at the charge +1", "what_changes": "the partner", "about": "These values are gathered from the members' own records, and the series may have further members that aren't given here. A pair of members is compared in the methods that have both. The methods disagree on it if two put it in opposite orders, each by more than any stated margin, and it's otherwise too close to tell if one is within that margin. Signs are counted likewise. A percentage is null where the mean size is within the margin. Agreement between methods doesn't show that they're right.", "quantities": [{"quantity": "the relaxation volume with the Fermi level tied to the conduction band's edge, in Å³", "methods_and_checks": ["Plane-wave PAW DFT, from supercells' stresses, with each method on its own lattice. Against measurements, and as a share of their mean size, HSE06 missed the volumes of 12 dopants in Si, Ge, GaAs and diamond by 20% on average, the pressure shifts of 16 levels in Si, Ge, GaAs and InP by 19%, and the traceless dipoles of 6 defects in Si and diamond by 26%, with every clear sign right. Most of those levels' shifts are largely the band's own. No other host was checked, and so no oxide or nitride."], "members": [{"member": "N on a site of Te", "HSE06": -5.1, "DD-r²SCAN": -5.5, "r²SCAN": -6.1}, {"member": "P on a site of Te", "HSE06": 23.9, "DD-r²SCAN": 22.4, "r²SCAN": 21.3}], "agreement": {"margin": 0.7, "all methods": {"on_each_member's_sign": {"agree": 2, "disagree": 0}, "on_each_pair's_order": {"agree": 1, "disagree": 0}}, "DD-r²SCAN against HSE06": {"on_each_member's_sign": {"agree": 2, "disagree": 0}, "on_each_pair's_order": {"agree": 1, "disagree": 0}, "mean_difference": -0.95, "mean_absolute_difference_as_percent_of_the_mean_size": 6.6, "mean_absolute_difference_in_changes_between_members_as_percent_of_their_mean_size": 3.8}, "r²SCAN against HSE06": {"on_each_member's_sign": {"agree": 2, "disagree": 0}, "on_each_pair's_order": {"agree": 1, "disagree": 0}, "mean_difference": -1.8, "mean_absolute_difference_as_percent_of_the_mean_size": 12.4, "mean_absolute_difference_in_changes_between_members_as_percent_of_their_mean_size": 5.5}}}]}